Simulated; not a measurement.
{"formula": "Al2AmCl8", "space_group": "P2/c", "property": "relaxed structure and formation energy", "method": {"name": "r²SCAN+rVV10", "program": "dft", "known_error": "On compounds of Pa to Cm in our tests, with or without rVV10, it missed over 50 measured formation enthalpies by 0.07 to 0.08 eV per atom and 147 volumes by 2.2% on average."}, "notes": ["DFT took every step of the relaxation. No distortion of lower symmetry was looked for, except any that an order of spins or orbitals brings, so the crystal may be unstable against one.", "The values with spin–orbit coupling rest on a further run, with no atom moved and the spins started along c. All the others leave it out. With Pa to Cm we haven't tested the coupling's effect on the formation energy against measurement, and it can differ much between functionals and between programs.", "The hull is built from a list of measured and predicted phases of these elements, in the same method. Most of those were relaxed by a learned potential and then loosely by DFT, which in a few left the potential's cell as it was.", "In our tests the cohesive energies of Th to Cm missed by up to 1 eV per atom.", "The density takes Am's mass number as 243.", "A label such as Cl1 counts that element's sites, in the structure's order.", "Our list of phases has no other structure of this formula, so none was compared.", "Nearly all the compounds of Am from which the hull is built are copies of like elements' compounds, so a missing competing phase is likelier than usual.", "In our tests against measurement, r²SCAN bound trivalent americium too weakly, by about 0.8 eV for each Am atom, and tetravalent by 0.4. So it can make americium divalent where it really isn't.", "Americium has no stable isotope, so this crystal is radioactive.", "With spin–orbit coupling a gap in r²SCAN+rVV10 is usually too narrow, so it needn't be nearer the real one than the gap without.", "r²SCAN+rVV10 can choose the wrong magnetic order, or give one to a crystal that really has none."], "caution": "Some of these results are doubtful; see the notes after them.", "structure": {"cell": {"a": 6.673, "b": 6.924, "c": 12.782, "beta": 92.19}, "sites": [["Al", "4g", 0.1809, 0.2448, 0.4135], ["Am", "2e", 0, 0.6695, 0.25], ["Cl", "4g", 0.1248, 0.3306, 0.1184], ["Cl", "4g", 0.2648, 0.0065, 0.8271], ["Cl", "4g", 0.233, 0.1727, 0.5757], ["Cl", "4g", 0.3515, 0.4928, 0.3678]], "relaxed_in": "r²SCAN+rVV10", "before_relaxation": {"source": "a guess, made by putting other elements into another crystal's structure, with its cell estimated from like compounds, by learned potentials and a fit to DFT's volumes", "space_group": "P2/c", "cell": {"a": 7.346, "b": 7.037, "c": 12.724, "beta": 94.63}, "sites": [["Al", "4g", 0.1721, 0.2369, 0.4219], ["Am", "2e", 0, 0.653, 0.25], ["Cl", "4g", 0.1059, 0.3223, 0.1139], ["Cl", "4g", 0.2309, 0.0257, 0.8462], ["Cl", "4g", 0.2366, 0.1968, 0.5878], ["Cl", "4g", 0.3294, 0.4658, 0.3638]]}}, "values": {"formation_energy_eV_per_atom": -2.058, "energy_above_hull_meV_per_atom": 1, "cohesive_energy_eV_per_atom": 3.93, "band_gap_eV": 1.71, "gap_is_direct": false, "least_direct_gap_eV": 1.73, "density_g_per_cm3": 3.27, "volume_Å3_per_atom": 26.82, "magnetic_order": "ferromagnetic", "kind_of_order_is_decided_in_this_method": false, "net_moment_μB_per_formula_unit": 7.0, "formation_energy_with_spin_orbit_eV_per_atom": -2.034, "band_gap_with_spin_orbit_eV": 1.08, "dimensions_of_bonding": 2, "is_polar": false, "nearest_neighbours_Å": {"Al–Cl": 2.15, "Am–Cl": 2.97}, "neighbours": {"Al": "4 Cl at 2.15 Å [AlCl₄ tetrahedron, angles 104 to 113°]", "Am": "8 Cl (2 at 2.97, 4 at 3.00 and 2 at 3.02 Å) [AmCl₈ triangular dodecahedron]", "Cl1": "1 Al at 2.15 Å and 1 Am at 3.02 Å", "Cl2": "1 Al at 2.15 Å and 1 Am at 3.00 Å", "Cl3": "1 Al at 2.15 Å and 1 Am at 2.97 Å", "Cl4": "1 Al at 2.15 Å and 1 Am at 3.00 Å"}, "shortest_distances_of_other_pairs_Å": {"Al–Am": 3.78}, "lowest_mixture_of_other_formulas": [{"formula": "AlCl3", "space_group": "C2/m", "share_of_atoms": 0.707, "formation_energy_eV_per_atom": -1.856, "structure_is_from": "the Materials Project"}, {"formula": "Am6Cl13", "space_group": "C2/c", "share_of_atoms": 0.288, "formation_energy_eV_per_atom": -2.594, "structure_is_by_analogy": true}, {"formula": "Al", "share_of_atoms": 0.005}], "energy_above_that_mixture_meV_per_atom": 1}, "notes_on_the_results": {"notes": ["The lowest orders that were compared lie within 1 meV per magnetic atom of each other, so in this method the crystal would order only below about 10 K, if at all, unless other pairs of spins couple more strongly.", "Through its 4 Cl, Al shares an edge with 1 Am, and corners with 2 Am. Through its 8 Cl, Am shares edges with 2 Al, and corners with 4 Al.", "The strongest bonds, judged by their lengths, form layers, and the shortest contact between those is Cl–Cl at 3.66 Å.", "The formation energy is relative to fcc Al, double hcp Am (antiferromagnetic in r²SCAN+rVV10, unlike the real metal) and Cl₂ molecules.", "The magnetic order is undecided, since the lowest states are too close to rank with confidence.", "The gap depends on the order: in r²SCAN+rVV10 and on the same k-points, another state, with opposed spins and no net moment, has a gap that is 0.09 eV wider.", "The band gap is indirect, from the zone-boundary point k = (0.5, 0.5, 0) to Γ. Both edges of the gap belong to the majority spin. The least direct gap within one spin lies at Γ. r²SCAN puts the filled 5f levels of americium too high and the empty ones too low, so the real gap may be much wider than r²SCAN's, as it was by 1.5 to 2 eV in our tests of three dioxides. Here k is in the reciprocal axes of the conventional cell."]}, "run_times": {"relaxation_and_ground_state": ["r²SCAN+rVV10 single point, 22 runs (spin-polarised): from 12 s (22 atoms, 18 k-points, light settings) to 90 s (44 atoms, 24 k-points, light settings) on 16 vCPUs, summing to 15 min.", "r²SCAN+rVV10 relaxation, 6 runs (spin-polarised): from 28 s (22 atoms, 18 k-points, 2 steps) to 12 min (44 atoms, 8 k-points, 18 steps) on 16 vCPUs, summing to 24 min.", "r²SCAN+rVV10 single point with band energies, 3 runs (22 atoms, spin-polarised): from 20 s (12 k-points, bands at 14 k-points) to 48 s (64 k-points, bands at 57 k-points) on 16 vCPUs (AMD EPYC), summing to 1.8 min.", "r²SCAN+rVV10+SOC single point with band energies, 2 runs (22 atoms, 12 k-points): 3.4 min (bands at 14 k-points) and 31 min (with a search for the band edges over many further k-points) on 16 vCPUs (Intel Xeon).", "Together these used 20 vCPU-hours."]}}